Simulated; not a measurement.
{"formula": "CsKB2Br8", "space_group": "P-3", "property": "effective masses", "method": {"name": "r²SCAN+rVV10 without spin–orbit coupling or phonons, as the bare bands' conductivity masses, averaged over each edge's carriers at 300 K", "program": "The DFT code and BoltzTraP2 26.3.1", "known_error": "We have no test on bands as narrow as its holes', whose masses depend strongly on the functional, and whose real carriers often hop as small polarons, while in our tests the electrons' masses of 12 semiconductors were 8% off HSE06's."}, "notes": ["A carrier's mass is the harmonic mean over directions.", "The distance to the next band is the least at one k-point, among the states within 0.1 eV of the edge.", "Spin–orbit coupling splits a degenerate valence top, and can make the holes' density-of-states mass lighter.", "Coordinates of k are in the reciprocal axes of the conventional cell.", "The remaining notes are on the crystal's structure and ground state.", "The gap of a halide in r²SCAN+rVV10 is typically 25 to 35% too narrow, by our tests."], "caution": "Some of these results are doubtful; see the notes after them.", "values": {"electron_mass_mₑ": 1.7, "electron_masses_by_direction_mₑ": {"in the ab plane": 1.6, "along c": 1.7}, "electron_density_of_states_mass_mₑ": 3.6, "effective_density_of_conduction_states_at_300_K_per_cm3": 1.7e+20, "conduction_bottom_at": "Γ", "distance_to_the_next_conduction_band_eV": 0.01, "hole_mass_mₑ": 7.5, "hole_masses_by_direction_mₑ": {"in the ab plane": 6.1, "along c": 14}, "hole_density_of_states_mass_mₑ": 13, "effective_density_of_valence_states_at_300_K_per_cm3": 1.2e+21, "valence_top_at": "Γ", "distance_to_the_next_valence_band_eV": 0.0}, "structure": {"cell": {"a": 6.569, "c": 10.022}, "sites": [["Cs", "1a", 0, 0, 0], ["K", "1b", 0, 0, 0.5], ["B", "2d", "1/3", "2/3", 0.2299], ["Br", "2d", "1/3", "2/3", 0.0289], ["Br", "6g", 0.0213, 0.4, 0.296]], "relaxed_in": "r²SCAN+rVV10", "starting_structure": "a calculated one from the Alexandria database"}, "ground_state": {"method": "r²SCAN+rVV10", "program": "dft", "energy_above_hull_meV_per_atom": 9, "magnetic_order": "none"}, "notes_on_the_results": {"notes": ["Two bands meet at the valence top, to within 5 meV.", "With spin–orbit coupling the conduction bottom is at a point near k = (0.59, −0.26, 0.35), so the electrons' masses may differ from these."]}, "run_times": {"this_property": ["r²SCAN+rVV10 single point with band energies, 5 runs (12 atoms, 24 k-points): from 8 s (bands at 267 k-points) to 36 s (bands at 320 k-points) on 16 vCPUs, summing to 91 s.", "r²SCAN+rVV10 single point with band energies, 2 runs (12 atoms, 24 k-points): 6 s (bands at 1 k-point) and 8 s (bands at 20 k-points) on 4 vCPUs (Intel Xeon).", "BoltzTraP2, band interpolation and Boltzmann transport (12 atoms, 9 bands, 553 irreducible k-points): 20 s on 4 vCPUs (Intel Xeon).", "Together these used 27 vCPU-minutes."]}}